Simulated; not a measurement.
{"formula": "In3AlSb4", "space_group": "P-43m", "property": "point defect", "of": {"defect": "Sb on Al's site"}, "method": {"name": "DD-RSH-CAM supercell at one k-point, with the atoms held where r²SCAN+rVV10 left them after a search in PBEsol, and corrected for its size", "program": "Our DFT code for the hybrid's energies, with VASP 6.6.1 for the search and the defect's orbitals, our DFT code for the band gap and the permittivities, and pydefect 0.10.1 for the correction", "known_error": "This sort of defect wasn't checked systematically, but donors' levels deeper than 0.1 eV were 0.4 eV from measured ones on average, and anion vacancies' 0.2 eV. Those checks against measurement, and any on this hybrid's levels in the notes, took its energies from VASP, and weren't repeated with our DFT code's, which are used here."}, "notes": ["Charges from +2 to −2 were calculated, in a supercell of 48 atoms whose images lie 11.1 Å apart. There, at one mean-value k-point, away from Γ, VASP relaxed 15 defect structures with PBEsol, and then, with r²SCAN+rVV10, the best at each charge that the defect held. A relaxation stops, often at its first step in the second functional, once it is predicted to gain under 4 meV more in the first or 8 meV in the second, and that gain is counted. One that runs out of steps may have up to 50 meV left. The size correction (after Kumagai and Oba) uses a static permittivity of 15.2.", "Only the nearest neighbours are listed, so longer bonds may be left out.", "The remaining notes are on the crystal's structure and ground state.", "Without spin–orbit coupling, a narrow gap in r²SCAN+rVV10 of a compound of Sb, Te, Hg or Tl can be too wide as well as too narrow.", "With spin–orbit coupling a gap in r²SCAN+rVV10 is usually too narrow, so it needn't be nearer the real one than the gap without."], "values": {"host_band_gap_eV": 0.92, "stable_charges": [2, 1, 0], "transition_levels": [{"charges": "+2/+1", "above_valence_band_eV": 0.41, "below_conduction_band_eV": 0.51}, {"charges": "+1/0", "above_valence_band_eV": 0.72, "below_conduction_band_eV": 0.2}]}, "structure": {"cell": {"a": 6.427}, "sites": [["In", "3c", 0, 0.5, 0.5], ["Al", "1a", 0, 0, 0], ["Sb", "4e", 0.2415, 0.2415, 0.2415]], "relaxed_in": "r²SCAN+rVV10", "starting_structure": "an ordered model of a disordered alloy, made by putting other elements into a structure from the Materials Project or the Crystallography Open Database and relaxing it with the learned potential PET-OMat"}, "ground_state": {"method": "r²SCAN+rVV10", "program": "our DFT code", "energy_above_hull_meV_per_atom": 6, "magnetic_order": "none"}, "notes_on_the_results": {"notes": ["VASP then ran DD-RSH-CAM on four of the defect's structures and on the perfect cell, with the atoms held. Those are the states that were stable in r²SCAN or might become so, and the hybrid hasn't tested any other charge. The valence-band top is the perfect cell's highest level, moved by r²SCAN's step from its k-point to the true top, and the gap of 0.9 eV is DD-RSH-CAM's by our DFT code. These values leave out spin–orbit coupling, which narrows the ground state's gap by 0.21 eV. DD-RSH-CAM's share of exact exchange falls from 100% at short range to 8% at long range, which is the inverse of the crystal's electronic permittivity, and is half way between at 0.4 Å. Our DFT code then ran each of VASP's DD-RSH-CAM supercells again, with its own PAW files, starting from VASP's spins, and sought no other spin. The hybrid's energies and forces, the potentials for its size corrections and the perfect cell's levels are all our DFT code's. VASP's runs give only the shapes and heights of the defect's orbitals, which decide whether a state counts, and the atoms' shares of the spin.", "As the Fermi level rises through the gap, the defect's charge goes from +2 to +1, then 0. (+2/+1) lies 0.41 eV above the valence-band top and 0.51 eV below the conduction-band bottom. (+1/0) lies 0.72 eV above the valence-band top and 0.20 eV below the conduction-band bottom. No negative state was found to be stable in the gap (though the crossing (0/−1) lies only 0.45 eV inside the conduction band).", "Counting from the valence-band top, the study from r²SCAN+rVV10's energies, in HSE06's gap of 0.8 eV, has (+2/+1) at 0.29 eV; (+1/0) at 0.66 eV. That puts (+2/+1) 0.55 eV and (+1/0) 0.18 eV below HSE06's conduction-band bottom.", "At a charge of +2, it has 4 Sb at 2.86 Å, where Al had 4 Sb at 2.69 Å. At a charge of +1, with one unpaired electron and 83% of the atoms' spin on five Sb, it has 4 Sb at 2.92 Å, where Al had 4 Sb at 2.69 Å. At a charge of 0, it has 4 Sb at 2.96 to 2.99 Å, where Al had 4 Sb at 2.69 Å.", "The remaining notes are on the crystal's structure and ground state.", "Another structure of this formula, one built by analogy with a form of In₃GaSb₄, in space group I-42m, lies 5 meV per atom below the crystal."]}, "run_times": {"this_property": ["Our DFT code, r²SCAN DFPT permittivity and Born charges with their ground state (8 atoms, 128 k-points, 128-point k-mesh for the density and further k-points of its own for the field's response): 32 s on 16 vCPUs (AMD EPYC).", "Our DFT code, RPA@r²SCAN dielectric matrix at one q-point with its ground state (8 atoms, 4 k-points, 1,108 empty bands, 150 eV screening cutoff): 18 s on 16 vCPUs (AMD EPYC).", "Our DFT code, DD-RSH-CAM single point (8 atoms, 54 k-points): 34 s on 16 vCPUs (AMD EPYC).", "Our DFT code, DD-RSH-CAM's screened stand-in single point with band energies (8 atoms, 54 k-points, bands at 2 k-points): 49 s on 16 vCPUs (AMD EPYC).", "Our DFT code, r²SCAN single point, 2 runs (8 atoms): 11 s (32 k-points) and 18 s (128 k-points) on 4 vCPUs (Intel Xeon).", "Our DFT code, r²SCAN single point with band energies, 3 runs (8 atoms, 5×5×5 k-mesh): from 14 s (bands at 4 k-points) to 20 s (bands at 36 k-points) on 4 vCPUs (Intel Xeon), summing to 49 s.", "Our DFT code, HSE06 single point with band energies (8 atoms, 54 k-points, bands at 2 k-points): 29 s on 16 vCPUs (AMD EPYC).", "Our DFT code, r²SCAN DFPT Γ-point phonons, permittivity and Born charges with their ground state (8 atoms, 128 k-points, 128-point k-mesh for the density and further k-points of its own for the field's response): 39 s on 16 vCPUs (AMD EPYC).", "pydefect, finite-size charge corrections, 23 runs: 2 to 4 s each on 4 vCPUs, summing to 54 s.", "Our DFT code, DD-RSH-CAM single point of a supercell, 5 runs (48 atoms, 1 k-point): from 83 s to 3.4 min (spin-polarised) on 4 vCPUs (Intel Xeon), summing to 13 min.", "Its runs, timed or not, include those on the perfect crystal, and the semilocal search for the defect's structures."]}}